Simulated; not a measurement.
{"formula": "Cu3NbTe2Se2", "space_group": "Cmm2", "property": "effective masses", "method": {"name": "r²SCAN+rVV10 without spin–orbit coupling or phonons, as the bare bands' conductivity masses, averaged over each edge's carriers at 300 K", "program": "The DFT code and BoltzTraP2 26.3.1", "known_error": "In our tests against HSE06 with spin–orbit coupling, r²SCAN's mean masses were 8% off for the electrons of 12 semiconductors and 13% off for the holes of nine, which were mostly too light."}, "notes": ["A carrier's mass is the harmonic mean over directions.", "The distance to the next band is the least at one k-point, among the states within 0.1 eV of the edge.", "Spin–orbit coupling on its heavy atoms can change the masses markedly.", "Coordinates of k are in the reciprocal axes of the conventional cell.", "The remaining notes are on the crystal's structure and ground state.", "r²SCAN+rVV10 puts Cu's and Ag's filled d levels too high, so such a compound's gap is typically 0.6 to 1.1 eV too narrow, and can close."], "values": {"electron_mass_mₑ": 1.0, "electron_masses_by_direction_mₑ": {"along a": 0.75, "along b": 1.1, "along c": 1.5}, "electron_density_of_states_mass_mₑ": 1.4, "effective_density_of_conduction_states_at_300_K_per_cm3": 4.2e+19, "conduction_bottom_at": "zone-boundary point k = (0, 0, 0.5)", "distance_to_the_next_conduction_band_eV": 0.45, "hole_mass_mₑ": 0.51, "hole_masses_by_direction_mₑ": {"along a": 0.38, "along c": 0.51, "along b": 0.81}, "hole_density_of_states_mass_mₑ": 0.52, "effective_density_of_valence_states_at_300_K_per_cm3": 9.4e+18, "valence_top_at": "zone-boundary point k = (0, 1, 0.5)", "distance_to_the_next_valence_band_eV": 0.02}, "structure": {"cell": {"a": 8.076, "b": 8.251, "c": 5.742}, "sites": [["Cu", "2a", 0, 0, 0], ["Cu", "4c", 0.25, 0.25, 0.4865], ["Nb", "2a", 0, 0, 0.4936], ["Te", "4d", 0.2685, 0, 0.7588], ["Se", "4e", 0, 0.2421, 0.2472]], "relaxed_in": "r²SCAN+rVV10", "starting_structure": "a calculated one from the Materials Project"}, "ground_state": {"method": "r²SCAN+rVV10", "program": "dft", "energy_above_hull_meV_per_atom": 2, "magnetic_order": "none"}, "run_times": {"this_property": ["r²SCAN+rVV10 single point with band energies, 2 runs (8 atoms, 48 k-points): 21 s (bands at 54 k-points) and 23 s (bands at 51 k-points) on 4 vCPUs (AMD EPYC).", "r²SCAN+rVV10 single point with band energies, 4 runs (8 atoms, 48 k-points): from 15 s (bands at 287 k-points) to 18 s (bands at 320 k-points) on 16 vCPUs (AMD EPYC), summing to 64 s.", "BoltzTraP2, band interpolation and Boltzmann transport (8 atoms, 6 bands, 605 irreducible k-points): 31 s on 4 vCPUs (AMD EPYC).", "Together these used 22 vCPU-minutes."]}}